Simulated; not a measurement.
{"property": "adsorption energy", "adsorbate": "HNMe2", "adsorbate_name": "dimethylamine", "adsorbate_formula": "C2H7N", "surface": "bare TiN(100)", "series": ["Adsorption of ammonia and the methylamines on bare TiN(100), changing the number of methyl groups", "Adsorption of the secondary amines on bare TiN(100), changing the alkyl groups", "Adsorption of HNMe2 on the bare (100) faces of cubic nitrides and carbides, changing the compound", "Adsorption of HNMe2 on the metals, nitrides and oxides that meet in selective deposition, changing the surface"], "definition": "The energy of the slab with one adsorbate, less those of the relaxed clean slab and the free adsorbate, so that a negative one means binding. It has no zero-point, thermal or spin–orbit term.", "method": "Plane-wave PAW DFT, with a dipole correction and Gaussian smearing of 0.2 eV, extrapolated to none. r²SCAN+rVV10 relaxed the slabs at a cutoff of 570 eV with a shifted 2×2 mesh, and their energies are single points with a Γ-centred 3×3 mesh. rev-vdW-DF2 and vdW-DF2 each relaxed the lowest structure and its references again, with no search of its own (so a looser form may be lower in it) and with the slab scaled to its own lattice, at 510 eV (570 for vdW-DF2). The free adsorbate is in a box, at Γ with 0.01 eV of smearing, relaxed from a conformer that the learned potential OrbMol chose. The DFT code's cutoffs are the middle of a smooth edge, and its single points have its search for lower electronic states. The slab's runs have no spin.", "slab": "The slab was cut from the bulk crystal, with 4 atomic layers. The lowest 2 are held at the bulk's places. Its cell has 52 Ti and 52 N, and one adsorbate on one side, which is 0.86 per nm².", "search": "The learned potential PET-MAD with D3 and another learned potential proposed poses from 240 starts and 48 further moves. DFT took a few steps in 8 trials, and went on to relax 5. The search was for the whole molecule, and didn't look for its reactions, whose products may lie much lower. Starts were put in contact, so a barrier may lie between the gas and a structure here.", "known_errors": "Against 5 measured energies of small molecules on RuO₂, IrO₂ and TiN, r²SCAN+rVV10 failed our check. It missed them by 0.47 eV on average (41% of their mean), mostly binding too strongly. The other methods' errors in the energies were 31% in rev-vdW-DF2, 17% in vdW-DF2 and 36% in RPBE. Against the RPA on its own structures, on Cu, Ru, Mo and TiN, r²SCAN+rVV10 bound molecules more strongly by 0.42 eV on average (44%, in 38 cases), and atoms and radicals by 0.45 eV (12%, in 17). rev-vdW-DF2 did so by 21% and 13%. In 70 random cases, two searches that were at least as thorough as this one differed by over 0.05 eV in five (by up to 1.2 eV, or about 50%), and in a sixth only one of them found a minimum with the molecule whole. So a lower structure is missed in a few per cent or more. In 25 cases, 1.3 to 2 times the area moved the energy by 0.02 eV on average (1%), and 0.19 at most. On ten metallic faces two more held layers moved CO's and O's energies by 0.06 eV on average (2%), and by 0.13 at most. ", "adsorption_energy_eV": {"r²SCAN+rVV10": -1.15, "rev-vdW-DF2": -1.03, "vdW-DF2": -0.94}, "agreement": "The 3 functionals agree on the sign. They span 0.21 eV, or 18% of r²SCAN+rVV10's value.", "log10_of_the_desorption_rate_per_s": {"about": "Only an estimate, which takes the binding energy for the barrier. Its prefactor of 1e16 per second is assumed, and could be off by two or three powers of ten. Each 0.1 eV of error in the energy is about another, and r²SCAN+rVV10 mostly binds too strongly, so the true rate is probably higher, and may lie outside the range. A reaction may come first.", "150 °C": {"r²SCAN+rVV10": 2, "range_over_the_functionals": [2, 5]}, "300 °C": {"r²SCAN+rVV10": 6, "range_over_the_functionals": [6, 8]}}, "in_r²SCAN+rVV10": {"geometry": {"about": "A bond here is a distance within 0.4 Å of the sum of two covalent radii, or 0.3 Å with H.", "binding": "Its N is bonded to 1 Ti of the surface.", "bonds_to_the_surface": {"adsorbate N (which had bonds to 2 C and 1 H) to surface Ti (which had 5 N among its neighbours)": {"ang": [2.34], "bond_index_ICOBI": [0.28]}}, "height_of_its_lowest_N_over_the_outermost_N_and_Ti_ang": 2.36, "its_most_changed_bonds_free_and_adsorbed_ang": {"C–N": [[1.452, 1.468], [1.452, 1.466]]}, "angles_free_and_adsorbed_deg": {"at its bonded N": [[109.4, 109.4, 112.1], [107.7, 108.5, 110.6]]}, "largest_move_in_the_slab_but_for_H_ang": {"Ti": 0.1}, "shortest_distance_to_its_periodic_images_ang": 6.86}, "parts_of_the_energy_eV": {"straining_the_slab": 0.08, "straining_the_adsorbate": 0.02, "joining_the_two_in_those_shapes": -1.25}, "rVV10's_term_within_the_whole_eV": -0.33, "bader_charges_e": {"net_on_the_adsorbate's_atoms": 0.0, "at_its_closest_bonds_before_and_after": {"adsorbate N (which had bonds to 2 C and 1 H)": [-1.03, -1.08], "surface Ti (which had 5 N among its neighbours)": [1.84, 1.9]}}, "dipole_of_the_free_adsorbate_debye": 0.97, "work_function_clean_and_covered_eV": [2.78, 2.22], "d_band_centre_of_the_clean_site_from_the_fermi_level_eV": {"Ti": 0.83}, "other_relaxed_structures": [{"binding": "Its H is near enough to the surface's Ti for a long or partial bond. It donates 1 hydrogen bond.", "closest_bonds": ["adsorbate H (which had bonds to 1 C) to surface Ti (which had 5 N among its neighbours), 2.43 Å"], "energy_from_the_same_zero_eV": -0.49}], "structure": {"about": "In Å, from the slab's nearest atom, with z along the outward normal.", "cell_ang": [[10.77, 0.0, 0.0], [0.0, 10.77, 0.0], [0.0, 0.0, 27.0]], "adsorbate": ["C 0.72 1.11 2.97", "N -0.10 0.08 2.34", "C 0.04 -1.20 3.04", "H 0.49 2.08 2.51", "H 0.53 1.18 4.05", "H 1.77 0.88 2.81", "H -1.08 0.36 2.40", "H -0.66 -1.93 2.64", "H -0.13 -1.09 4.12", "H 1.05 -1.58 2.88"], "nearest_atoms_of_the_slab": ["Ti 0.00 0.00 0.00", "N -0.43 2.08 0.05", "N -2.09 -0.41 0.06", "N 2.07 0.42 0.05", "N 0.41 -2.08 0.04", "Ti 1.65 2.49 -0.10", "Ti -1.67 -2.49 -0.11", "Ti -2.50 1.67 -0.11", "Ti 2.48 -1.66 -0.10", "N 1.23 4.56 0.06", "Ti -0.84 4.15 -0.10", "N -1.25 -4.55 0.06", "Ti 4.13 0.83 -0.10", "Ti 0.82 -4.14 -0.10"]}}, "as_the_other_functionals_relaxed_it": {"rev-vdW-DF2": {"lattice_longer_by_percent": 0.1, "bond_from_its_N_to_Ti_ang": 2.35}, "vdW-DF2": {"lattice_longer_by_percent": 2.5, "bond_from_its_N_to_Ti_ang": 2.42}}, "orbital_levels_from_the_vacuum_eV": {"about": "An empty level within 1.2 eV of the vacuum is left out.", "r²SCAN+rVV10": {"free_adsorbate": {"highest_filled": -5.28}}}, "runs_below": "They are those on the slab with its adsorbate, and any that ran out of memory. The references' had like inputs, and are left out with their warnings. The first steps were stopped after six on purpose, which the DFT code can call a failure.", "run_times": ["relaxations with a learned potential, and not DFT (114 atoms): 21 s on one shared H100.", "search for poses with the learned potential PET-MAD-S 1.6.0 and D3 (114 atoms): 1,145 s on 16 vCPUs (AMD EPYC).", "r²SCAN+rVV10 first steps from several poses in the DFT code, 2 runs (114 atoms): 1,036 to 1,239 s each on 8 vCPUs (AMD EPYC).", "r²SCAN+rVV10 relaxation, 5 runs (114 atoms): 105 to 285 s each on 8 vCPUs (AMD EPYC).", "r²SCAN+rVV10 single point, 5 runs (114 atoms): 276 to 548 s each on 16 vCPUs (AMD EPYC).", "run in the DFT code that needed more memory: 362 s on 8 vCPUs (AMD EPYC).", "rev-vdW-DF2 relaxation (114 atoms): 264 s on 8 vCPUs (AMD EPYC).", "rev-vdW-DF2 single point (114 atoms): 96 s on 16 vCPUs (AMD EPYC).", "vdW-DF2 relaxation (114 atoms): 353 s on 8 vCPUs (AMD EPYC).", "vdW-DF2 single point (114 atoms): 115 s on 16 vCPUs (AMD EPYC)."]}